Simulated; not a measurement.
{"formula": "Sc3Pt2AuIn3", "space_group": "P-62m", "property": "plasma frequency and Fermi velocity", "method": {"name": "r²SCAN", "program": "The DFT code and BoltzTraP2 26.3.1", "known_error": "In our tests on 28 metals, its plasma frequencies missed the measured ones by 13% in the median and were mostly too high, most of all in the magnets Fe and FeSn, at 1.7 and 2.6 times the measured."}, "notes": ["BoltzTraP2 interpolated the bands from 660 irreducible k-points. The sums over the Fermi surface are at 300 K, without spin–orbit coupling. The plasma frequency is Drude's, unscreened. All electrons are taken to have one mean free path λ, which isn't calculated. Correlations that make electrons heavier are left out."], "structure": {"cell": {"a": 7.681, "c": 3.451}, "sites": [["Sc", "3f", 0.3973, 0, 0], ["Pt", "2d", "1/3", "2/3", 0.5], ["Au", "1a", 0, 0, 0], ["In", "3g", 0.7183, 0, 0.5]], "relaxed_in": "r²SCAN", "starting_structure": "a calculated one from the Open Quantum Materials Database"}, "values": {"plasma_frequency_eV": 3.72, "rms_fermi_velocity_1e5_m_per_s": 5.17, "resistivity_times_mean_free_path_1e-16_ohm_m2": 20.1, "lowest_plasma_frequency_eV": 2.3, "highest_plasma_frequency_eV": 5.57, "resistivity_times_mean_free_path_along_best_axis_1e-16_ohm_m2": 10.1, "resistivity_times_mean_free_path_along_worst_axis_1e-16_ohm_m2": 40.2}, "ground_state": {"method": "r²SCAN", "program": "dft", "energy_above_hull_meV_per_atom": 2, "magnetic_order": "none"}, "notes_on_the_results": {"notes": ["The plasma frequency is 2.30 eV in the ab plane and 5.57 along c, with a root mean square of 3.72. On their own k-mesh, these sums have 0.39 states per eV and atom at the Fermi level.", "The resistivity times λ is 40.2 × 10⁻¹⁶ Ω m² in the ab plane and 10.1 along c, with a harmonic mean of 20.1."]}, "run_times": {"this_property": ["r²SCAN single point with band energies, 2 runs (9 atoms, 300 k-points): 20 s (bands at 56 k-points) and 35 s (bands at 120 k-points) on 4 vCPUs (AMD EPYC).", "r²SCAN single point with band energies, 5 runs (9 atoms, 300 k-points): from 13 s (bands at 266 k-points) to 26 s (bands at 660 k-points) on 16 vCPUs (AMD EPYC), summing to 1.7 min.", "BoltzTraP2, band interpolation and Boltzmann transport, 4 runs (9 atoms, 5 bands): from 6 s (120 irreducible k-points) to 8 s (660 irreducible k-points) on 4 vCPUs (Intel Xeon), summing to 29 s.", "Together these used 33 vCPU-minutes."]}}